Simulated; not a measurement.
{"formula": "K2NaPaSe4", "space_group": "P2/m", "property": "spin–orbit splittings at the band edges", "method": {"name": "r²SCAN with spin–orbit coupling", "program": "dft", "known_error": "In our tests on 11 semiconductors with no atom heavier than tellurium, r²SCAN's split-off energies were typically 5% under the measured ones (in Carrier and Wei, arXiv:cond-mat/0403409), while its gaps are usually too narrow, and its spin splittings have had only one test against measurement (Sakano et al., arXiv:1205.3005)."}, "notes": ["The bands, and so the gap, were made self-consistent with spin–orbit coupling, with no atom moved.", "The crystal has an inversion, which with time reversal keeps every level twofold, so no band's spins are split.", "Coordinates of k are in the reciprocal axes of the conventional cell.", "The remaining notes are on the crystal's structure and ground state.", "Few compounds of Pa have been made, so a missing competing phase is likelier than usual.", "The gap in r²SCAN+rVV10 is typically 20 to 30% too narrow, by our tests.", "With spin–orbit coupling a gap in r²SCAN+rVV10 is usually too narrow, so it needn't be nearer the real one than the gap without."], "structure": {"cell": {"a": 7.297, "b": 4.289, "c": 7.83, "beta": 107.63}, "sites": [["K", "1a", 0, 0, 0], ["K", "1e", 0.5, 0.5, 0], ["Na", "1f", 0, 0.5, 0.5], ["Pa", "1g", 0.5, 0, 0.5], ["Se", "2m", 0.2654, 0, 0.7072], ["Se", "2n", 0.281, 0.5, 0.2958]], "relaxed_in": "r²SCAN+rVV10", "starting_structure": "a calculated one from the Alexandria database"}, "values": {"r²SCAN_gap_without_the_coupling_eV": 1.46, "r²SCAN_gap_with_the_coupling_eV": 1.21, "valence_top_at": "near k = (0.33, 0, −0.42)", "conduction_bottom_at": "zone-boundary point k = (0.5, 0.5, 0)", "valence_spin_splitting_meV": 0, "valence_spin_splitting_coefficient_α_eV_Å": 0, "conduction_spin_splitting_meV": 0, "conduction_spin_splitting_coefficient_α_eV_Å": 0}, "ground_state": {"method": "r²SCAN+rVV10", "program": "dft", "energy_above_hull_meV_per_atom": 19, "magnetic_order": "none"}, "notes_on_the_results": {"notes": ["Without the coupling, the conduction edge at the zone-boundary point k = (0.5, 0.5, −0.5) has three levels within 272 meV. With it, the second pair of levels there lies 454 meV higher than the first, and the third 699 meV higher. The closest fit to one threefold level has a split-off energy of 543 meV. That doesn't count as a value, since they may be unrelated f levels of Pa.", "Without the coupling, the valence edge isn't a threefold level that lies clear of the other bands, so it gets no split-off energy."]}, "run_times": {"this_property": ["r²SCAN single point, 2 runs (8 atoms): 13 s (36 k-points) and 30 s (168 k-points) on 4 vCPUs (Intel Xeon).", "r²SCAN single point with band energies, 3 runs (8 atoms, 36 k-points): from 26 s (bands at 20 k-points) to 30 s (bands at 109 k-points) on 4 vCPUs (Intel Xeon), summing to 85 s.", "r²SCAN+SOC single point with band energies (8 atoms, 36 k-points, with a search for the band edges over many further k-points): 10 s on 16 vCPUs (Intel Xeon).", "Together these used 11 vCPU-minutes."]}}